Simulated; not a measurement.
{"formula": "Co2AuAl3", "space_group": "P4/mmm", "property": "relaxed structure and formation energy", "method": {"name": "r²SCAN", "program": "dft", "known_error": "On magnetic metals in our tests, it missed measured formation enthalpies by 0.08 eV per atom and volumes by 2% on average. Its competing phases and elements may have used any of our builds. Put on one zero, their energies agreed within 0.13 meV per atom in nine of ten, but about one magnetic run in fifty ended in another state."}, "notes": ["A learned potential took the relaxation's first steps, and DFT finished it. No distortion of lower symmetry was looked for, except any that an order of spins or orbitals brings, so the crystal may be unstable against one.", "The values with spin–orbit coupling rest on a further run, with no atom moved and the spins started along c. All the others leave it out.", "The hull is built from a list of measured and predicted phases of these elements, in the same method. Most of those were relaxed by a learned potential and then loosely by DFT, which in a few left the potential's cell as it was.", "In our tests the cohesive energies of 22 transition metals missed by 0.4 eV per atom on average, and a compound carries its elements' errors in proportion.", "The states at the Fermi level are averaged over about 0.1 eV.", "A label such as Al1 counts that element's sites, in the structure's order.", "The formation energy is relative to ferromagnetic fcc Co (lower in r²SCAN than its usual form), fcc Au and fcc Al.", "Our list of phases has no other structure of this formula, so none was compared.", "r²SCAN puts the magnetic metals Cr, Fe and Co too low in energy beside many of their compounds, so one that has been made can seem unstable, most of all where that element is among its competing phases. In our tests, the formation energies of CoSb, Co₂P, Zr₂Co, HfCo₂, FeGe, FeSi and Cr₃Si lay about 0.1 to 0.2 eV per atom above measured ones, but those of Pt's alloys with Cr or Fe (CrPt₃, FePt, FePt₃ and Fe₃Pt) lay about as far below.", "r²SCAN can give a metal moments that are too large, or that the real one lacks, and can choose the wrong order."], "caution": "Some of these results are doubtful; see the notes after them.", "structure": {"cell": {"a": 2.955, "c": 8.929}, "sites": [["Co", "2g", 0, 0, 0.3399], ["Au", "1a", 0, 0, 0], ["Al", "1d", 0.5, 0.5, 0.5], ["Al", "2h", 0.5, 0.5, 0.1982]], "relaxed_in": "r²SCAN", "before_relaxation": {"source": "a calculated one from the Alexandria database", "space_group": "P4/mmm", "cell": {"a": 2.85, "c": 9.804}, "sites": [["Co", "2g", 0, 0, 0.3496], ["Au", "1a", 0, 0, 0], ["Al", "1d", 0.5, 0.5, 0.5], ["Al", "2h", 0.5, 0.5, 0.2061]]}}, "values": {"formation_energy_eV_per_atom": -0.443, "energy_above_hull_meV_per_atom": 51, "cohesive_energy_eV_per_atom": 4.39, "band_gap_eV": 0.0, "states_at_fermi_level_per_eV_per_atom": 0.25, "unenhanced_sommerfeld_coefficient_mJ_per_K2_per_mol_of_atoms": 0.58, "density_g_per_cm3": 8.43, "volume_Å3_per_atom": 12.99, "magnetic_order": "ferromagnetic", "kind_of_order_is_decided_in_this_method": false, "net_moment_μB_per_formula_unit": 1.54, "formation_energy_with_spin_orbit_eV_per_atom": -0.452, "band_gap_with_spin_orbit_eV": 0.0, "states_at_fermi_level_with_spin_orbit_per_eV_per_atom": 0.24, "dimensions_of_bonding": 3, "is_polar": false, "nearest_neighbours_Å": {"Co–Al": 2.44, "Au–Al": 2.74}, "neighbours": {"Co": "8 Al (4 at 2.44 and 4 at 2.53 Å), 5 Co (1 at 2.86 and 4 at 2.96 Å) and 1 Au at 3.03 Å", "Au": "8 Al at 2.74 Å, 4 Au at 2.96 Å and 2 Co at 3.03 Å", "Al1": "8 Co at 2.53 Å and 6 Al (2 at 2.69 and 4 at 2.96 Å)", "Al2": "4 Co at 2.44 Å, 5 Al (1 at 2.69 and 4 at 2.96 Å) and 4 Au at 2.74 Å"}, "lowest_mixture_of_other_formulas": [{"formula": "CoAl", "space_group": "Pm-3m", "share_of_atoms": 0.667, "formation_energy_eV_per_atom": -0.537, "structure_is_from": "the Materials Project"}, {"formula": "Au7Al4", "space_group": "P2_1/m", "share_of_atoms": 0.183, "formation_energy_eV_per_atom": -0.349, "structure_is_from": "our own calculations"}, {"formula": "AuAl2", "space_group": "Fm-3m", "share_of_atoms": 0.15, "formation_energy_eV_per_atom": -0.483, "structure_is_from": "the Materials Project"}], "energy_above_that_mixture_meV_per_atom": 51}, "notes_on_the_results": {"notes": ["The magnetic order is undecided, since the lowest states are too close to rank with confidence."]}, "run_times": {"relaxation_and_ground_state": ["The learned potential PET-OMat, first guess at the structure, which DFT may not use (6 atoms): 9 s on 4 vCPUs (AMD EPYC).", "r²SCAN single point, 20 runs: from 6 s (6 atoms, 392 k-points, light settings) to 19 s (12 atoms, 200 k-points, spin-polarised, light settings) on 4 vCPUs (AMD EPYC), summing to 3.9 min.", "r²SCAN single point, 3 runs (spin-polarised): from 12 s (12 atoms, 576 k-points) to 21 s (24 atoms, 128 k-points, light settings) on 16 vCPUs (AMD EPYC), summing to 48 s.", "r²SCAN relaxation, 8 runs (spin-polarised): from 6 s (6 atoms, 486 k-points, 2 steps) to 38 s (12 atoms, 576 k-points, 5 steps) on 16 vCPUs (AMD EPYC), summing to 2.5 min.", "r²SCAN single point, 4 runs (12 atoms, spin-polarised, light settings): from 22 s to 88 s (both of those: 196 k-points) on 4 vCPUs (AMD EPYC), summing to 3.3 min.", "r²SCAN single point with band energies (6 atoms, 1,152 k-points, bands at 247 k-points, spin-polarised): 13 s on 16 vCPUs (AMD EPYC).", "r²SCAN single point with density of states (6 atoms, 288 k-points, 2,304-point k-mesh for the density of states, spin-polarised): 20 s on 4 vCPUs (AMD EPYC).", "r²SCAN+SOC single point with density of states (6 atoms, 288 k-points, 2,304-point k-mesh for the density of states): 16 s on 16 vCPUs (AMD EPYC).", "Together these used 92 vCPU-minutes."]}}